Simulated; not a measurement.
{"formula": "BiCuPtS3", "space_group": "P2_12_12_1", "property": "point defect", "of": {"defect": "Mg on Cu's site"}, "method": {"name": "DD-RSH-CAM supercell at one k-point, with the atoms held where r²SCAN left them after a search in PBEsol, and corrected for its size", "program": "VASP 6.6.1, with our DFT code for the band gap and the permittivities, and pydefect 0.10.1 for the correction", "known_error": "Seventeen donors' levels were 0.19 eV from measured ones on average, but the six deeper than 0.1 eV were 0.4 off and the worst 1.7."}, "notes": ["Charges from +1 to −1 were calculated, in a supercell of 96 atoms whose images lie 12.6 Å apart. There, at one mean-value k-point, away from Γ, VASP relaxed ten defect structures with PBEsol, and then, with r²SCAN, the best at each charge that the defect held. A relaxation stops, often at its first step in the second functional, once it is predicted to gain under 4 meV more in the first or 8 meV in the second, and that gain is counted. One that runs out of steps may have up to 50 meV left. The size correction (after Kumagai and Oba) uses a static permittivity of 26 to 30 by axis.", "Only the nearest neighbours are listed, so longer bonds may be left out.", "A shallow level's depth isn't the hybrid's own, since the model takes its mass and permittivity from the study in r²SCAN.", "The remaining notes are on the crystal's structure and ground state.", "The ground state's band edges weren't searched for again with spin–orbit coupling, so its gap with that may be too wide. The ground state's two gaps alone don't show whether spin–orbit coupling has inverted the bands.", "r²SCAN puts Cu's and Ag's filled d levels too high, so such a compound's gap is typically 0.6 to 1.1 eV too narrow, and can close.", "With spin–orbit coupling a gap in r²SCAN is usually too narrow, unless the bands are inverted, so it needn't be nearer the real one than the gap without."], "caution": "Some of these results are doubtful; see the notes after them.", "values": {"host_band_gap_eV": 1.34, "stable_charges": [1, 0], "further_charges_may_be_stable": true, "transition_levels": [{"charges": "+1/0", "above_valence_band_eV": 1.34, "below_conduction_band_eV": 0.0, "kind": "shallow donor"}]}, "structure": {"cell": {"a": 4.951, "b": 7.755, "c": 12.642}, "sites": [["Bi", "4a", 0.0901, 0.1191, 0.1307], ["Cu", "4a", 0.0226, 0.119, 0.4389], ["Pt", "4a", 0.0049, 0.6324, 0.7496], ["S", "4a", 0.2342, 0.6357, 0.9127], ["S", "4a", 0.2392, 0.1266, 0.9109], ["S", "4a", 0.2379, 0.3809, 0.704]], "relaxed_in": "r²SCAN", "starting_structure": "a calculated one from the Materials Project"}, "ground_state": {"method": "r²SCAN", "program": "our DFT code", "energy_above_hull_meV_per_atom": 0, "magnetic_order": "none"}, "notes_on_the_results": {"notes": ["VASP then ran DD-RSH-CAM on two of the defect's structures and on the perfect cell, with the atoms held. Those are the states that were stable in r²SCAN or might become so, and the hybrid hasn't tested any other charge. The valence-band top is the perfect cell's highest level, moved by r²SCAN's step from its k-point to the true top, and the gap of 1.3 eV is DD-RSH-CAM's by our DFT code. These values leave out spin–orbit coupling, which narrows the ground state's gap by 0.21 eV. DD-RSH-CAM's share of exact exchange falls from 100% at short range to 6% at long range, which is the inverse of the crystal's electronic permittivity, and is half way between at 0.4 Å. Where a band edge is made of d levels whose shell isn't full, DD-RSH-CAM's gap can be far too wide: by 1 to 3 eV in the monoxides from MnO to NiO (Liu et al., 2020, J. Phys.: Condens. Matter 32, 015502). In our tests it is 0.7 eV too wide in TiO₂, whose shell is empty, and in LiCoO₂, whose cobalt has no moment, it is 6.5 eV where HSE06 gives 4.2. In our tests DD-RSH-CAM gives Cu₂O its measured gap, but makes those of CuCl, CuBr and CuI 0.5 to 0.8 eV too wide.", "As the Fermi level rises through the gap, the defect's charge goes from +1 to 0. (+1/0) is shallow: no deeper state of its electron was found, and a hydrogen-like model with a calculated band mass of 0.45 free-electron masses binds it by under 0.01 eV. No negative state was found to be stable in the gap.", "Counting from the valence-band top, the study from r²SCAN's energies, in HSE06's gap of 1.3 eV, has (+1/0) shallow, under 0.01 eV from the conduction-band bottom by a hydrogen-like model.", "At a charge of +1, it has 4 S at 2.40 Å, where Cu had 4 S at 2.28 Å.", "This method can miss carriers that trap themselves on low-spin Co in its oxides, so it may miss one on Pt here, and a shallow level may in truth be deep. At a charge of −1 the extra electrons spread widely from each of the search's usual starting structures that settled in PBEsol, whose conduction band lies too low. So four distorted starting structures were relaxed again at a k-point where that band lies 0.25 eV higher. None gave a settled structure with those electrons localised in the gap. A DX centre isn't ruled out."]}, "run_times": {"this_property": ["Our DFT code, r²SCAN DFPT permittivity and Born charges with their ground state (24 atoms, 96 k-points, 288-point k-mesh for the density and further k-points of its own for the field's response): 5.6 min on 16 vCPUs (AMD EPYC).", "Our DFT code, RPA@r²SCAN dielectric matrix at one q-point with its ground state (24 atoms, 2 k-points, 2,025 empty bands, 150 eV screening cutoff): 95 s on 16 vCPUs (AMD EPYC).", "Our DFT code, DD-RSH-CAM single point (24 atoms, 54 k-points): 5.8 min on 32 vCPUs (AMD EPYC).", "Our DFT code, DD-RSH-CAM's screened stand-in single point with band energies (24 atoms, 54 k-points, bands at 7 k-points): 8.5 min on 32 vCPUs (AMD EPYC).", "Our DFT code, r²SCAN single point (24 atoms, 24 k-points): 28 s on 4 vCPUs (AMD EPYC).", "Our DFT code, HSE06 single point with band energies (24 atoms, 54 k-points, bands at 7 k-points): 7.6 min on 32 vCPUs (AMD EPYC).", "Our DFT code, r²SCAN single point with band energies (24 atoms, 48 k-points, bands at 4 k-points): 53 s on 4 vCPUs (AMD EPYC).", "Our DFT code, r²SCAN DFPT Γ-point phonons, permittivity and Born charges with their ground state (24 atoms, 96 k-points, 288-point k-mesh for the density and further k-points of its own for the field's response): 14 min on 16 vCPUs (AMD EPYC).", "pydefect, finite-size charge corrections, 10 runs: 2 to 3 s each on 4 vCPUs, summing to 25 s.", "Its runs, timed or not, include those on the perfect crystal, and the semilocal search for the defect's structures."]}}